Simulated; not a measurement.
{"formula": "InGa7N8", "space_group": "Cm", "property": "point defect", "of": {"defect": "Mg on Ga's site", "site": ["Ga", "2a", 0.0865, 0, 0.6668]}, "method": {"name": "HSE06 supercell at one k-point, with the atoms held where r²SCAN left them after a search in PBEsol, and corrected for its size", "program": "VASP 6.6.1, with our DFT code for the band gap and the permittivities, and pydefect 0.10.1 for the correction", "known_error": "Only two deep acceptors' levels were checked, which were 0.06 and 0.13 eV deeper than measured; it binds localised holes less deeply than our study in r²SCAN, by up to 2 eV in the widest gaps."}, "notes": ["Charges from +1 to −1 were calculated, in a supercell of 64 atoms whose images lie 10.0 Å apart. There, at one mean-value k-point, away from Γ, VASP relaxed eight defect structures with PBEsol, and then, with r²SCAN, the best at each charge that the defect held. A relaxation stops, often at its first step in the second functional, once it is predicted to gain under 4 meV more in the first or 8 meV in the second, and that gain is counted. One that runs out of steps may have up to 50 meV left. The size correction (after Kumagai and Oba) uses a static permittivity of 10.0 to 11.0 by axis. Of three sites it is on the one that is lowest at a charge of −1, by 0.06 and 0.16 eV in PBEsol. Its other charges were started only there, and on another site its levels may differ. Of the five sites that Ga has, only three were calculated.", "Only the nearest neighbours are listed, so longer bonds may be left out.", "The remaining notes are on the crystal's structure and ground state.", "The gap in r²SCAN is typically 20 to 30% too narrow, by our tests."], "caution": "Some of these results are doubtful; see the notes after them.", "structure": {"cell": {"a": 10.509, "b": 6.455, "c": 7.669, "beta": 133.15}, "sites": [["In", "2a", 0, 0, 0], ["Ga", "2a", 0.0865, 0, 0.6668], ["Ga", "2a", 0.501, 0, 0.0054], ["Ga", "2a", 0.578, 0, 0.6665], ["Ga", "4b", 0.2498, 0.2524, 0.5026], ["Ga", "4b", 0.3363, 0.2496, 0.1729], ["N", "2a", 0.2018, 0, 0.0009], ["N", "2a", 0.2747, 0, 0.6686], ["N", "2a", 0.69, 0, 0.0039], ["N", "2a", 0.7544, 0, 0.6489], ["N", "4b", 0.0246, 0.2636, 0.1807], ["N", "4b", 0.4376, 0.2522, 0.5038]], "relaxed_in": "r²SCAN", "starting_structure": "an ordered model of a disordered alloy, made by putting other elements into a structure from the Materials Project or the Crystallography Open Database and relaxing it with the learned potential PET-OMat"}, "values": {"host_band_gap_eV": 2.69, "stable_charges": [0, -1], "further_charges_may_be_stable": true, "transition_levels": [{"charges": "0/-1", "above_valence_band_eV": 0.12, "below_conduction_band_eV": 2.57, "kind": "shallow acceptor"}]}, "ground_state": {"method": "r²SCAN", "program": "our DFT code", "energy_above_hull_meV_per_atom": 30, "magnetic_order": "none"}, "notes_on_the_results": {"notes": ["VASP then ran HSE06 on two of the defect's structures and on the perfect cell, with the atoms held. Those are the states that were stable in r²SCAN or might become so, and the hybrid hasn't tested any other charge. The valence-band top is the perfect cell's highest level, moved by r²SCAN's step from its k-point to the true top, and the gap of 2.7 eV is HSE06's by our DFT code.", "As the Fermi level rises through the gap, the defect's charge goes from 0 to −1. (0/−1) is shallow: no deeper state of its hole was found, and a hydrogen-like model with a calculated band mass of 0.91 free-electron masses binds it by roughly 0.12 eV. No positive state was found to be stable in the gap (but no starting structure put a second hole into the first one's distortion).", "Counting from the valence-band top, the study from r²SCAN's energies, in the same gap, has (0/−1) at 0.20 eV. That study's energy at a charge of 0 isn't plain r²SCAN's, whose self-interaction tends to spread a carrier. The trapped hole's energy is taken from its orbital, as calculated in the same structure without that carrier.", "At a charge of −1, it has 4 N at 2.03 to 2.06 Å, where Ga had 4 N at 1.95 to 1.97 Å.", "A shallow level's depth isn't the hybrid's own, since the model takes its mass and permittivity from the study in r²SCAN. HSE06 often makes so wide a gap too narrow, by a few tenths of an eV or, in the widest, by over 2 eV, so levels may lie further from one edge or both than is given, and one just inside the true gap may be missed."]}, "run_times": {"this_property": ["Our DFT code, r²SCAN single point (16 atoms, 45 k-points): 10 s on 4 vCPUs (AMD EPYC).", "Our DFT code, HSE06 single point (16 atoms, 45 k-points): 62 s on 16 vCPUs (AMD EPYC).", "Our DFT code, r²SCAN single point with band energies (16 atoms, 100 k-points, bands at 4 k-points): 15 s on 4 vCPUs (AMD EPYC).", "Our DFT code, r²SCAN DFPT Γ-point phonons, permittivity and Born charges with their ground state (16 atoms, 96 k-points, 336-point k-mesh for the density and further k-points of its own for the field's response): 2.1 min on 16 vCPUs (AMD EPYC).", "pydefect, finite-size charge corrections, 14 runs: 2 to 3 s each on 4 vCPUs, summing to 29 s.", "Its runs, timed or not, include those on the perfect crystal, and the semilocal search for the defect's structures."]}}